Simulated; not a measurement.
{"formula": "Sc4MgCo3", "space_group": "P4/mmm", "property": "magnetic moments under pressure", "method": {"name": "r²SCAN, from cells of slightly less and more volume with the shape and atoms relaxed, at 0 K", "program": "dft", "known_error": "In our tests of r²SCAN on three strongly magnetic metals, the net moment's fall with pressure was within 12% of the measured one in two of them, but three times too small in YFe₂, and in 29 crystals whose d ln m/d ln V was 1 or more, another meta-GGA found no magnetic order in half, and typically differed by a factor of two in the rest."}, "notes": ["The remaining notes are on the crystal's structure and ground state.", "r²SCAN puts the magnetic metals Cr, Fe and Co too low in energy beside many of their compounds, so one that has been made can seem unstable, most of all where that element is among its competing phases.", "r²SCAN can give a metal moments that are too large, or that the real one lacks, and can choose the wrong order."], "structure": {"cell": {"a": 3.164, "c": 14.119}, "sites": [["Sc", "2g", 0, 0, 0.1702], ["Sc", "2g", 0, 0, 0.3894], ["Mg", "1c", 0.5, 0.5, 0], ["Co", "1d", 0.5, 0.5, 0.5], ["Co", "2h", 0.5, 0.5, 0.2732]], "relaxed_in": "r²SCAN", "starting_structure": "a guess, made by putting other elements into another crystal's structure, and relaxing or resizing it with learned potentials"}, "values": {"log_moment_slope_with_log_volume": 1.44, "hydrostatic_bulk_modulus_GPa": 73.9}, "ground_state": {"method": "r²SCAN", "program": "dft", "energy_above_hull_meV_per_atom": 1, "magnetic_order": "ferromagnetic"}, "notes_on_the_results": {"notes": ["With 2% less and more volume (steps of 0.02 in ln V), and the shape and atoms relaxed, in the same magnetic order, the pressure changes by +1.53 and −1.42 GPa, which is a bulk modulus of 73.9 GPa. Each 1% of volume changes a by 0.26% and c by 0.49%.", "The integral of the spin density's size, which is 0.85 μB per atom, changes by −2.96% when squeezed and by +2.81% when stretched, so d ln m/d ln V is 1.44. The net moment changes by +0.006 and −0.006 μB per formula unit."]}, "run_times": {"this_property": ["r²SCAN relaxation in a fixed cell, 7 runs (8 atoms, 676 k-points, spin-polarised): from 12 s (1 step) to 28 s (4 steps) on 16 vCPUs (AMD EPYC), summing to 2.1 min."]}}